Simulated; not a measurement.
{"formula": "Bi2O2Se", "space_group": "I4/mmm", "property": "relaxed structure and ground state", "method": {"name": "RPBE", "program": "dft", "in_general": "The crystal is relaxed with density functional theory in a plane-wave PAW code, using RPBE, a GGA functional, with spin. DFT starts from a learned potential's guess (PET-MAD or PET-OMat) where that lies near the starting structure, and from the starting structure too where the guess goes far. A few collinear magnetic orders are tried wherever a moment survives, and the relaxation keeps the starting symmetry unless such an order lowers it. All this is at 0 K, for perfectly ordered crystals, without zero-point energy, spin–orbit coupling, a Hubbard U or long-range dispersion forces.", "caveats": ["Spin–orbit coupling, which is left out, may narrow or close this gap. In our tests on 266 insulators with bismuth, pooled over methods from PBE and r²SCAN to hybrids and G₀W₀, it took 0.45 eV off the gap in the median, and up to 1.7."]}, "structure": {"cell": {"a": 3.96, "c": 12.571}, "sites": [["Bi", "4e", 0, 0, 0.3519], ["O", "4d", 0, 0.5, 0.25], ["Se", "2a", 0, 0, 0]], "relaxed_in": "RPBE", "starting_structure": "a calculated one from the Materials Project", "before_relaxation": {"space_group": "I4/mmm", "cell": {"a": 3.891, "c": 12.249}, "sites": [["Bi", "4e", 0, 0, 0.3527], ["O", "4d", 0, 0.5, 0.25], ["Se", "2a", 0, 0, 0]]}}, "values": {"volume_Å3_per_atom": 19.71, "density_g_per_cm3": 8.91, "formation_energy_eV_per_atom": -0.815, "band_gap_eV": 0.39, "least_direct_gap_eV": 1.25, "magnetic_order": "none"}, "notes_on_the_results": {"notes": ["Relaxed Bi₂O₂Se: space group I4/mmm, 5 atoms in the primitive cell, 19.71 Å³ per atom, 8.91 g/cm³", "Neighbours: Bi has 4 O at 2.36 Å and 4 Se at 3.36 Å. O has 4 Bi at 2.36 Å. Se has 8 Bi at 3.36 Å. The shortest Bi–Bi distance is 3.72 Å.", "Formation energy: −0.815 eV per atom, from rhombohedral Bi (space group R-3m), O₂ molecules and trigonal Se (space group P3_121).", "Magnetism: no moments survive from a start with parallel spins.", "Band gap (RPBE): 0.39 eV, indirect, from a point near k = (0.53, 0, 0) to Γ. The least direct gap is 1.25 eV, at Γ. Spin–orbit coupling, which is left out, may narrow or close this gap. In our tests on 266 insulators with bismuth, pooled over methods from PBE and r²SCAN to hybrids and G₀W₀, it took 0.45 eV off the gap in the median, and up to 1.7. Here k is in the reciprocal axes of the conventional cell."]}, "run_times": {"this_calculation": ["RPBE single point (5 atoms, 100 k-points, spin-polarised): 2 s on 4 vCPUs (AMD EPYC).", "RPBE relaxation, 2 runs (5 atoms): 3 s (400 k-points, 2 steps) and 11 s (243 k-points, 9 steps) on 4 vCPUs (AMD EPYC).", "RPBE single point with band energies, 2 runs (5 atoms, 243 k-points): 2 s (bands at 16 k-points) and 9 s (bands at 128 k-points) on 4 vCPUs.", "Together these used 1.8 vCPU-minutes."]}}